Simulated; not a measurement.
{"material": "amorphous SiO₂/largely crystalline HfO₂ with an oxide layer of 50% In and 50% Sr", "family": "dipole layers between amorphous silica and largely crystalline hafnia", "design": {"dopant": "Sr", "codopant": "In", "share": 50}, "added_cations_1e14_per_cm2": {"In": 3.63, "Sr": 3.63}, "method": "Learned potentials made this structure. NEP89 quenched the two films, and PET-MAD relaxed them, and then, with every mass set to 25 u, melted the middle of the stack at 5000 K, held it at 3200 K for 4.5 ps, cooled it to 1400 K in 9 ps and then to 100 K, and relaxed it. r²SCAN at 500 eV (PAW, Γ point, dipole correction) then relaxed it for up to 12 steps, towards 0.12 eV/Å. Atoms tagged 0 stayed where the potentials put them, and those tagged 2 moved as one body. The undoped stacks' and crystalline oxides' values were calculated beforehand in the DFT code, with the same PAW files. A threshold shift is the vacuum step of a blank, which is the same stack with a layer of HfO₂, less this stack's.", "check_against_measurements": "This method missed its check: for six elements, differences between mean shifts were 0.32 V off, where 0.25 was allowed and predicting no change gives 0.44. That supports a large change's direction, and not its size. The other quantities are unchecked. No measured shift was compared for In. Measured with Sr alone, in other stacks: the most negative of five caps of unknown dose (Kirsch et al., Applied Physics Letters, 2008), whose shifts were 0.25 to 0.6 V in size (Sivasubramani et al., VLSI Symposium 2007).", "limits": "There is no silicon channel, gate metal or fixed charge, and the layer was put at the interface by hand. The potentials have no explicit long-range electrostatics. PET-MAD's energies favour large dipoles more than r²SCAN's do, so it probably exaggerates differences between layers. The slab's free faces can set its gap. The melt's height is fixed by an assumed volume for each oxide, which the added thickness mostly repeats.", "note": "This is one small glass. Its step scatters from glass to glass by 0.6 to 1.2 V, depending on the layer, so only the mean of many is a prediction. A state's shares are as the DFT code divides it among the atoms, and another division would give other shares.", "zero_of_the_shifts": "The blank only adds HfO₂ to HfO₂, which should shift nothing, yet its vacuum step lies 0.26 ± 0.05 V from that of the stack with no layer, for an unknown cause. So the zero of these shifts is unsure by about that much, and those from the blank were mostly more negative than the measured ones.", "threshold_shift_of_all_cells_V": {"mean": -0.814, "standard_error": 0.07, "cells": 127, "mean_from_the_stack_with_no_layer": -0.549}, "r2SCAN": {"vacuum_step_hafnia_less_silica_eV": -0.369, "slab_gap_eV": 2.961, "highest_filled_state_shares": {"O": 0.96, "Si": 0.0, "Hf": 0.04, "In": 0.0, "Sr": 0.0}, "lowest_empty_state_shares": {"O": 0.56, "Si": 0.04, "Hf": 0.04, "In": 0.31, "Sr": 0.04}, "threshold_shift_V": -1.155, "largest_force_left_eV_per_angstrom": 0.111, "dopants": {"In": {"effective_coordination_number": 4.34, "oxygen_bond_angstrom": 2.08, "share_of_its_oxygens_on_Si": 0.41, "share_of_its_oxygens_on_Hf": 0.65}, "Sr": {"effective_coordination_number": 4.84, "oxygen_bond_angstrom": 2.497, "share_of_its_oxygens_on_Si": 0.58, "share_of_its_oxygens_on_Hf": 0.47}}, "Si_O_Si_bridges": 41, "oxygens_on_one_Si": 14, "O_O_bonds": 0}, "structure_from_the_learned_potentials": {"cell_angstrom": [10.5, 10.5, 29.0], "elements": "O Si Si O O O Si O O O O Si O Si Si O Si Si O O O Si Si O O O O O O O O O Si O O O Si Si O O O Si O O O O Si O Si O Si O O O O Si O O Si Si O O Si Si O O Si O Si O O O Hf O O Hf O O Hf O O O Hf Hf Hf O O Hf O O Hf O O Hf O O O Hf O O O O O O Hf Hf O O O O O O O O O O O Hf Hf O O O O O O Hf Hf O O Hf O O Hf Hf Hf O O O O Hf O Hf Hf Hf In O Sr O Sr In O In O O O In O O O O Sr Sr", "tags": "110111100111101011111011101101111001010000000011000001100111110010010000122122112221122122111222111111122111211212221221112122122211222221111221111111111111111111", "positions_angstrom": [[1.697, 2.703, 9.612], [1.616, 8.03, 9.384], [0.545, 3.571, 8.817], [2.199, 3.687, 12.049], [10.434, 4.546, 9.983], [8.714, 0.303, 12.752], [5.928, 2.666, 10.804], [4.433, 6.752, 5.23], [5.133, 9.379, 5.726], [9.493, 9.368, 10.736], [4.866, 5.523, 9.438], [9.956, 6.027, 10.501], [0.007, 7.93, 16.038], [8.955, 9.348, 6.866], [4.928, 9.072, 11.936], [5.259, 4.156, 5.286], [9.688, 9.506, 12.363], [9.734, 9.419, 16.171], [3.328, 9.259, 12.442], [6.067, 1.377, 9.914], [9.44, 2.762, 12.542], [8.358, 6.497, 8.12], [2.125, 10.029, 11.692], [6.929, 2.288, 12.088], [4.317, 2.895, 10.923], [4.256, 7.725, 7.667], [8.597, 6.428, 9.724], [9.718, 5.806, 12.09], [6.817, 6.023, 8.044], [6.083, 6.594, 15.062], [9.272, 8.187, 13.209], [7.676, 2.749, 15.994], [5.863, 10.39, 9.401], [9.848, 2.943, 7.843], [9.446, 10.3, 8.081], [5.893, 9.964, 12.815], [4.066, 5.213, 5.664], [2.683, 2.608, 10.976], [5.896, 3.523, 7.696], [5.955, 1.586, 5.771], [10.474, 4.151, 5.553], [6.244, 3.152, 6.15], [1.408, 8.662, 7.904], [2.59, 8.597, 5.663], [10.284, 9.016, 5.941], [8.441, 7.936, 7.44], [8.488, 1.702, 11.876], [8.809, 1.31, 10.31], [6.064, 0.06, 6.384], [7.864, 3.404, 5.964], [1.165, 8.214, 6.37], [2.559, 4.74, 5.216], [1.379, 4.453, 7.72], [7.327, 9.701, 9.417], [2.477, 1.083, 11.485], [1.242, 4.994, 6.168], [0.971, 6.608, 6.199], [2.637, 6.775, 9.357], [8.848, 3.887, 16.164], [8.81, 10.321, 9.605], [4.889, 9.504, 10.324], [6.683, 3.957, 10.106], [9.262, 3.897, 6.628], [3.867, 6.323, 8.457], [1.948, 9.326, 10.252], [5.434, 0.229, 7.884], [4.122, 8.143, 6.069], [0.415, 7.239, 10.12], [6.134, 4.733, 8.758], [9.126, 5.378, 7.27], [7.634, 10.082, 6.227], [3.843, 5.244, 7.263], [3.75, 7.859, 18.518], [5.536, 7.827, 21.967], [5.535, 0.051, 21.774], [2.004, 3.888, 15.783], [9.035, 7.827, 21.966], [7.287, 5.341, 23.728], [2.008, 10.349, 19.711], [3.786, 6.496, 20.123], [9.038, 0.05, 21.774], [0.285, 2.9, 23.778], [9.035, 4.048, 23.355], [0.356, 7.764, 18.445], [8.935, 5.288, 19.58], [3.784, 5.342, 23.728], [9.034, 2.576, 21.966], [5.609, 10.292, 19.586], [3.785, 8.15, 23.78], [7.285, 2.899, 23.784], [9.037, 10.428, 19.623], [2.658, 2.054, 15.562], [2.258, 3.8, 17.814], [9.037, 9.297, 23.357], [0.286, 8.149, 23.78], [0.286, 0.092, 23.731], [10.438, 3.368, 16.291], [2.007, 5.136, 19.612], [2.041, 6.558, 18.145], [8.242, 9.467, 15.623], [5.458, 3.791, 17.844], [7.215, 3.914, 19.808], [0.316, 9.162, 19.937], [0.284, 5.342, 23.728], [2.036, 4.047, 23.355], [7.237, 2.536, 18.343], [3.737, 9.197, 20.017], [3.542, 5.06, 15.493], [7.285, 0.09, 23.731], [9.207, 6.687, 18.191], [2.164, 1.209, 18.078], [9.037, 5.301, 21.771], [3.397, 9.383, 15.43], [2.036, 0.05, 21.774], [5.536, 5.301, 21.772], [5.536, 2.576, 21.968], [5.529, 1.311, 18.125], [5.536, 4.048, 23.355], [7.285, 6.712, 22.255], [0.371, 1.21, 20.089], [5.191, 9.116, 17.963], [9.614, 9.404, 17.816], [2.036, 2.576, 21.966], [8.974, 1.463, 18.22], [3.786, 2.9, 23.781], [3.785, 1.461, 22.256], [5.567, 5.196, 19.666], [7.286, 8.149, 23.782], [2.035, 5.301, 21.772], [2.036, 9.297, 23.356], [0.213, 4.092, 19.529], [3.79, 3.965, 19.867], [0.285, 6.711, 22.254], [5.536, 9.298, 23.357], [0.284, 1.461, 22.255], [2.035, 7.828, 21.964], [3.785, 0.091, 23.732], [0.35, 6.483, 20.135], [0.328, 0.012, 15.703], [2.239, 0.13, 16.211], [3.77, 1.245, 20.097], [7.285, 1.462, 22.257], [3.785, 6.712, 22.254], [3.838, 2.505, 18.515], [10.071, 6.649, 14.503], [8.748, 5.124, 15.095], [7.214, 7.919, 17.427], [2.085, 9.141, 17.939], [3.771, 7.353, 14.269], [0.31, 2.463, 18.293], [7.213, 6.415, 20.106], [5.431, 5.154, 16.275], [1.031, 5.162, 14.336], [5.159, 7.496, 12.194], [7.254, 1.246, 20.089], [0.36, 4.121, 12.637], [7.384, 9.307, 19.494], [5.232, 6.412, 18.011], [8.487, 4.242, 17.746], [0.769, 9.853, 12.583], [7.179, 6.661, 12.934], [6.862, 0.606, 14.592]]}, "structure_after_r2SCAN": {"cell_angstrom": [10.5, 10.5, 29.0], "elements": "O Si Si O O O Si O O O O Si O Si Si O Si Si O O O Si Si O O O O O O O O O Si O O O Si Si O O O Si O O O O Si O Si O Si O O O O Si O O Si Si O O Si Si O O Si O Si O O O Hf O O Hf O O Hf O O O Hf Hf Hf O O Hf O O Hf O O Hf O O O Hf O O O O O O Hf Hf O O O O O O O O O O O Hf Hf O O O O O O Hf Hf O O Hf O O Hf Hf Hf O O O O Hf O Hf Hf Hf In O Sr O Sr In O In O O O In O O O O Sr Sr", "tags": "110111100111101011111011101101111001010000000011000001100111110010010000122122112221122122111222111111122111211212221221112122122211222221111221111111111111111111", "positions_angstrom": [[1.695, 2.739, 9.634], [1.626, 8.048, 9.38], [0.545, 3.571, 8.817], [2.108, 3.672, 12.122], [10.431, 4.589, 9.942], [8.747, 0.468, 12.682], [5.882, 2.724, 10.811], [4.433, 6.752, 5.23], [5.133, 9.379, 5.726], [9.548, 9.5, 10.701], [4.863, 5.52, 9.434], [9.952, 6.064, 10.46], [-0.001, 8.369, 15.923], [8.955, 9.348, 6.866], [4.938, 9.12, 11.875], [5.259, 4.156, 5.286], [9.712, 9.674, 12.321], [9.694, 9.851, 16.0], [3.351, 9.328, 12.414], [5.945, 1.424, 9.93], [9.397, 2.954, 12.415], [8.358, 6.497, 8.12], [2.153, 10.09, 11.661], [6.902, 2.348, 12.072], [4.29, 3.029, 10.971], [4.256, 7.725, 7.667], [8.579, 6.455, 9.713], [9.711, 5.933, 12.038], [6.817, 6.023, 8.044], [6.155, 7.03, 15.005], [9.275, 8.367, 13.147], [7.594, 3.164, 15.822], [5.844, 10.432, 9.406], [9.848, 2.943, 7.843], [9.446, 10.3, 8.081], [5.91, 10.042, 12.716], [4.066, 5.213, 5.664], [2.662, 2.674, 11.011], [5.896, 3.523, 7.696], [5.955, 1.586, 5.771], [10.474, 4.151, 5.553], [6.244, 3.152, 6.15], [1.408, 8.662, 7.904], [2.59, 8.597, 5.663], [10.284, 9.016, 5.941], [8.441, 7.936, 7.44], [8.484, 1.84, 11.802], [8.772, 1.424, 10.233], [6.064, 0.06, 6.384], [7.864, 3.404, 5.964], [1.165, 8.214, 6.37], [2.559, 4.74, 5.216], [1.379, 4.453, 7.72], [7.323, 9.784, 9.452], [2.557, 1.12, 11.43], [1.242, 4.994, 6.168], [0.971, 6.608, 6.199], [2.647, 6.788, 9.368], [8.82, 4.24, 15.977], [8.806, 10.409, 9.587], [4.856, 9.514, 10.264], [6.691, 3.964, 10.091], [9.262, 3.897, 6.628], [3.867, 6.323, 8.457], [1.96, 9.339, 10.25], [5.434, 0.229, 7.884], [4.122, 8.143, 6.069], [0.39, 7.28, 10.052], [6.134, 4.733, 8.758], [9.126, 5.378, 7.27], [7.634, 10.082, 6.227], [3.843, 5.244, 7.263], [3.699, 8.363, 18.313], [5.487, 8.374, 21.768], [5.486, 0.597, 21.575], [2.058, 4.236, 15.608], [8.986, 8.373, 21.767], [7.238, 5.887, 23.529], [1.95, 10.842, 19.541], [3.739, 7.021, 19.922], [8.989, 0.597, 21.575], [0.236, 3.446, 23.579], [8.986, 4.594, 23.156], [0.304, 8.246, 18.268], [8.889, 5.769, 19.388], [3.736, 5.888, 23.53], [8.985, 3.123, 21.767], [5.554, 10.787, 19.404], [3.736, 8.696, 23.582], [7.236, 3.446, 23.585], [8.99, 10.914, 19.44], [2.68, 2.404, 15.38], [2.219, 4.255, 17.619], [8.988, 9.843, 23.158], [0.237, 8.696, 23.581], [0.237, 0.638, 23.532], [10.413, 3.727, 16.06], [1.968, 5.641, 19.425], [1.993, 7.036, 17.938], [8.212, 9.861, 15.434], [5.443, 4.259, 17.723], [7.196, 4.43, 19.616], [0.254, 9.671, 19.759], [0.236, 5.888, 23.53], [1.987, 4.593, 23.156], [7.198, 3.004, 18.178], [3.686, 9.704, 19.818], [3.639, 5.333, 15.318], [7.236, 0.636, 23.532], [9.166, 7.147, 17.984], [2.141, 1.668, 17.896], [8.988, 5.847, 21.572], [3.322, 9.683, 15.349], [1.987, 0.596, 21.575], [5.487, 5.848, 21.574], [5.487, 3.123, 21.769], [5.48, 1.787, 17.942], [5.487, 4.594, 23.156], [7.236, 7.259, 22.056], [0.331, 1.73, 19.896], [5.154, 9.607, 17.78], [9.546, 9.873, 17.636], [1.987, 3.122, 21.767], [8.938, 1.937, 18.034], [3.737, 3.447, 23.582], [3.736, 2.007, 22.058], [5.526, 5.712, 19.484], [7.237, 8.695, 23.584], [1.986, 5.847, 21.573], [1.987, 9.843, 23.157], [0.177, 4.599, 19.316], [3.736, 4.476, 19.675], [0.236, 7.258, 22.055], [5.488, 9.844, 23.158], [0.235, 2.007, 22.057], [1.986, 8.374, 21.765], [3.736, 0.637, 23.533], [0.31, 6.996, 19.939], [0.296, 0.43, 15.519], [2.204, 0.508, 16.067], [3.726, 1.757, 19.917], [7.236, 2.008, 22.058], [3.736, 7.259, 22.056], [3.804, 2.986, 18.35], [10.117, 6.97, 14.491], [8.744, 5.45, 14.87], [7.165, 8.383, 17.27], [2.009, 9.62, 17.781], [3.799, 7.623, 14.241], [0.281, 2.939, 18.101], [7.161, 6.936, 19.884], [5.506, 5.541, 16.137], [1.098, 5.529, 14.224], [5.164, 7.558, 12.135], [7.202, 1.762, 19.898], [0.311, 4.302, 12.703], [7.331, 9.819, 19.321], [5.147, 6.88, 17.8], [8.486, 4.68, 17.537], [0.797, 9.985, 12.555], [7.241, 6.844, 12.896], [6.742, 0.902, 14.436]]}, "run_times": ["melt and quench of 2 cells with the learned potential PET-MAD, 64 runs (162 atoms): 3,182 to 5,678 s each on 4 vCPUs (AMD EPYC, Intel Xeon).", "r²SCAN relaxation, 128 runs (162 atoms): 132 to 921 s each on 16 vCPUs (AMD EPYC, Intel Xeon).", "HSE06 single point, 4 runs (162 atoms): 503 to 770 s each on 16 vCPUs (AMD EPYC)."]}